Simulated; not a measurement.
{"material": "amorphous Al₈₁Hf₁₉ oxide", "family": "amorphous high-κ oxides", "design": {"base": "Al", "second": "Hf", "second_percent": 19, "third": null, "third_percent": 0, "fourth": null, "fourth_percent": 0, "nitrogen": 0}, "nominal_atomic_percent": {"Al": 31.21, "Hf": 7.32, "O": 61.46}, "method": "One cell of this glass, which learned potentials quenched from the melt and DFT then relaxed. One cell's values scatter about the glass's. Springs kept the hot anions from pairing. So fast a quench leaves more disorder than a real glass has, and the composition may really crystallise or unmix. VASP then calculated the cells in r²SCAN+rVV10 at one k-point, without spin. A cell counts as relaxed if no force is over 0.15 eV/Å. A learned potential proposes how the ions follow a strain or a field, and directions in which it slides are pinned. That can leave one cell's modulus a fifth too high. The moduli are Voigt's averages, an upper bound. Neighbours are counted within 1.32 times the cation's usual distance to its three nearest anions, and their means are over the cations. The mean bond length averages each kind of bond's median. The formation energy is from the elements' crystals and molecules, whose runs had their own cutoff and k-meshes, with no correction. The electrons' responses are plain r²SCAN's. The spectrum is of independent electrons on a finer mesh, with the empty bands raised by HSE06's shift. Tauc's line is fitted where α is 30,000 to 200,000 per cm, and no gap is given where it ends well below the cells' lowest transitions. The index is at 633 nm, from ε∞ in a finite field, with that spectrum's dispersion.", "check_against_measurements": {"summary": "Against measurements on dense films and bulk glasses of oxides and oxynitrides, this method's mean error, and its root-mean-square error in a change, were: density 1% low and 5% (45 cases); Young's modulus 18% low and 21% (29 cases); index 1% high and 3% (34 cases); dielectric constant κ 3% low and 37% (76 cases); Tauc gap 13% low and 23% (31 cases, and 1 with no value). Over amorphous materials of all sorts, they were 1% high and 2% for 50 bond lengths, and 1% high and 13% for 53 coordination numbers. No formation energy or thermal conductivity was compared.", "properties": {"density": {"bar": "met", "least_change_taken_as_resolved": "12%"}, "Young's modulus": {"bar": "missed, with an error in a change of 21% (23% among films), against a bar of 11% and 64% for predicting no change", "least_change_taken_as_resolved": "26%"}, "refractive index": {"bar": "missed, with an error in a change of 4.1% among films, against a bar of 3.5% and 19% for predicting no change", "least_change_taken_as_resolved": "7%"}, "dielectric constant κ": {"bar": "missed, with an error in a change of 37% (45% among films), against a bar of 15% and 90% for predicting no change", "least_change_taken_as_resolved": "57%"}, "Tauc gap": {"bar": "missed, with an error in a change of 23%, against a bar of 9% and 39% for predicting no change", "least_change_taken_as_resolved": "26%"}, "mean bond length": {"bar": "missed, with an error in a change of 2.7% among films, against a bar of 2% and 22% for predicting no change", "least_change_taken_as_resolved": "4%"}, "mean coordination number": {"bar": "missed, with an error in a change of 13% (15% among films), against a bar of 10% and 69% for predicting no change", "least_change_taken_as_resolved": "17%"}}}, "atoms_in_the_cell": {"Al": 32, "Hf": 8, "O": 64}, "density_g_per_cm3": 4.762, "youngs_modulus_gpa": 180.735, "mean_coordination": 5.025, "mean_bond_length_angstrom": 1.897, "formation_energy_ev_per_atom": -3.344, "static_dielectric_constant": 9.979, "refractive_index": 1.771, "tauc_gap_ev": 5.686, "bulk_modulus_gpa": 148.917, "shear_modulus_gpa": 69.636, "electronic_dielectric_constant": 3.078, "hse06_gap_between_levels_at_gamma_ev": 5.436, "failures": [], "structure_from_the_learned_potential": {"cubic_cell_side_angstrom": 10.51, "positions_angstrom": {"Al": [[1.721, 5.279, 2.131], [7.407, 4.75, 1.117], [0.065, 0.189, 3.406], [3.16, 7.628, 3.872], [0.661, 0.618, 6.343], [3.283, 3.922, 4.574], [0.267, 4.58, 4.794], [4.409, 9.445, 10.042], [8.431, 7.682, 0.357], [6.64, 2.03, 2.389], [2.618, 10.261, 1.629], [5.673, 2.992, 10.03], [8.87, 9.843, 5.806], [5.042, 2.584, 6.744], [10.332, 5.588, 0.319], [5.717, 10.062, 2.238], [9.665, 6.979, 8.441], [1.513, 8.474, 6.559], [8.327, 2.67, 5.303], [9.603, 3.067, 2.428], [6.385, 0.745, 4.856], [8.789, 0.274, 1.026], [6.008, 8.403, 4.934], [0.129, 7.649, 4.001], [6.955, 8.372, 8.081], [0.452, 8.471, 1.211], [8.295, 6.009, 5.372], [3.003, 4.565, 10.017], [6.628, 7.08, 2.647], [5.473, 6.662, 10.18], [3.574, 2.45, 1.724], [4.42, 5.028, 2.068]], "Hf": [[2.722, 1.646, 9.017], [0.132, 3.512, 8.12], [7.39, 4.775, 7.945], [3.225, 0.535, 4.521], [7.989, 1.098, 8.268], [4.309, 9.726, 7.291], [4.374, 6.283, 6.983], [2.189, 7.402, 9.424]], "O": [[2.789, 1.31, 2.775], [4.487, 7.358, 4.969], [9.014, 0.738, 9.888], [7.124, 0.431, 1.596], [9.775, 5.232, 9.097], [9.147, 9.037, 1.25], [0.99, 1.617, 7.759], [2.841, 4.015, 1.32], [3.191, 5.739, 8.607], [5.84, 8.562, 3.082], [8.449, 6.485, 7.089], [3.779, 2.409, 5.412], [7.325, 9.749, 4.894], [7.256, 6.993, 4.36], [3.131, 10.065, 8.987], [7.889, 4.357, 5.838], [7.435, 1.956, 3.976], [3.145, 7.96, 7.381], [5.354, 0.888, 3.346], [1.641, 7.704, 4.929], [0.558, 4.278, 6.454], [6.143, 6.492, 8.544], [2.718, 1.292, 0.443], [8.656, 5.989, 1.013], [4.134, 7.742, 10.045], [4.046, 3.172, 9.428], [3.15, 9.335, 3.324], [5.728, 9.462, 8.881], [7.945, 3.242, 1.791], [8.28, 7.881, 9.152], [1.695, 5.825, 0.209], [1.706, 4.467, 3.821], [0.757, 7.444, 7.877], [6.911, 4.325, 9.975], [9.246, 1.181, 6.059], [10.503, 9.5, 6.573], [10.362, 7.38, 10.318], [4.617, 5.299, 0.315], [9.66, 3.362, 4.174], [3.495, 5.077, 5.821], [9.687, 1.279, 2.281], [0.097, 4.334, 1.623], [6.623, 1.831, 6.296], [9.795, 9.241, 4.176], [4.33, 3.683, 3.206], [4.934, 10.234, 5.441], [0.614, 7.086, 2.395], [8.642, 3.062, 8.006], [4.23, 1.297, 7.643], [4.422, 10.052, 1.114], [3.249, 6.293, 2.653], [6.661, 7.511, 0.814], [6.219, 5.412, 2.3], [5.588, 4.224, 7.291], [5.843, 8.14, 6.722], [1.068, 0.935, 4.647], [2.406, 10.13, 6.298], [0.92, 9.926, 2.143], [7.948, 9.743, 7.387], [9.89, 6.152, 4.646], [1.619, 3.482, 9.392], [6.422, 1.74, 9.134], [5.359, 2.571, 1.211], [2.013, 8.789, 0.414]]}}, "structure_relaxed_by_dft": {"cubic_cell_side_angstrom": 10.495, "positions_angstrom": {"Al": [[1.724, 5.274, 2.12], [7.404, 4.745, 1.114], [0.059, 0.187, 3.403], [3.159, 7.617, 3.863], [0.655, 0.609, 6.336], [3.282, 3.916, 4.571], [0.273, 4.579, 4.785], [4.394, 9.436, 10.033], [8.415, 7.673, 0.366], [6.627, 2.036, 2.39], [2.615, 10.244, 1.636], [5.661, 2.993, 10.011], [8.853, 9.815, 5.791], [5.034, 2.586, 6.75], [10.322, 5.582, 0.317], [5.711, 10.051, 2.236], [9.653, 6.978, 8.434], [1.514, 8.449, 6.541], [8.323, 2.67, 5.301], [9.596, 3.059, 2.422], [6.369, 0.748, 4.853], [8.777, 0.279, 1.016], [5.987, 8.405, 4.934], [0.127, 7.63, 3.981], [6.946, 8.352, 8.078], [0.457, 8.463, 1.199], [8.281, 6.003, 5.362], [3.0, 4.56, 10.002], [6.604, 7.071, 2.655], [5.463, 6.653, 10.162], [3.566, 2.441, 1.721], [4.418, 5.014, 2.063]], "Hf": [[2.706, 1.645, 9.002], [0.136, 3.509, 8.109], [7.402, 4.774, 7.935], [3.217, 0.535, 4.516], [7.964, 1.093, 8.236], [4.302, 9.71, 7.285], [4.374, 6.272, 6.97], [2.183, 7.398, 9.402]], "O": [[2.766, 1.318, 2.775], [4.471, 7.348, 4.978], [9.006, 0.749, 9.861], [7.116, 0.435, 1.597], [9.747, 5.226, 9.08], [9.141, 9.029, 1.24], [0.982, 1.618, 7.739], [2.848, 4.009, 1.318], [3.195, 5.735, 8.602], [5.816, 8.552, 3.083], [8.44, 6.492, 7.076], [3.779, 2.4, 5.405], [7.31, 9.738, 4.886], [7.23, 6.983, 4.361], [3.116, 10.046, 8.973], [7.88, 4.352, 5.836], [7.411, 1.968, 3.981], [3.136, 7.948, 7.373], [5.338, 0.889, 3.343], [1.638, 7.68, 4.908], [0.549, 4.294, 6.448], [6.146, 6.489, 8.535], [2.723, 1.286, 0.444], [8.651, 5.984, 1.009], [4.129, 7.733, 10.024], [4.038, 3.168, 9.401], [3.148, 9.322, 3.321], [5.723, 9.452, 8.878], [7.938, 3.237, 1.79], [8.267, 7.868, 9.15], [1.697, 5.815, 0.211], [1.71, 4.462, 3.81], [0.755, 7.422, 7.848], [6.913, 4.312, 9.958], [9.229, 1.171, 6.043], [10.485, 9.473, 6.56], [10.361, 7.373, 10.289], [4.62, 5.286, 0.314], [9.653, 3.357, 4.167], [3.475, 5.057, 5.828], [9.677, 1.275, 2.269], [0.098, 4.322, 1.613], [6.61, 1.814, 6.308], [9.774, 9.215, 4.164], [4.337, 3.677, 3.21], [4.931, 10.201, 5.429], [0.616, 7.066, 2.377], [8.636, 3.048, 7.987], [4.208, 1.291, 7.626], [4.415, 10.037, 1.119], [3.255, 6.287, 2.648], [6.645, 7.498, 0.821], [6.217, 5.401, 2.299], [5.589, 4.229, 7.28], [5.831, 8.126, 6.721], [1.062, 0.934, 4.641], [2.4, 10.108, 6.286], [0.92, 9.903, 2.15], [7.937, 9.712, 7.374], [9.871, 6.14, 4.628], [1.614, 3.48, 9.392], [6.404, 1.743, 9.114], [5.349, 2.567, 1.206], [2.023, 8.782, 0.414]]}}, "run_times": ["melt and quench on the learned potential PET-MAD-S 1.6 (with VASP's single points, to correct its pressure), 6 runs (101 to 104 atoms): 5,452 to 6,946 s each on 4 vCPUs (AMD EPYC).", "r²SCAN+rVV10 relaxation in VASP, 6 runs (101 to 104 atoms): 208 to 394 s each on 16 vCPUs (AMD EPYC, Intel Xeon).", "r²SCAN response to a field in VASP, 4 runs (101 to 104 atoms): 683 to 1,228 s each on 16 vCPUs (AMD EPYC, Intel Xeon).", "r²SCAN+rVV10 force constants in VASP, 4 runs (101 to 104 atoms): 457 to 746 s each on 16 vCPUs (AMD EPYC, Intel Xeon).", "r²SCAN+rVV10 elastic constants in VASP, 6 runs (101 to 104 atoms): 639 to 912 s each on 16 vCPUs (AMD EPYC, Intel Xeon).", "HSE06 levels in VASP, 4 runs (101 to 104 atoms): 165 to 255 s each on 16 vCPUs (AMD EPYC).", "r²SCAN optical spectrum in VASP, 4 runs (101 to 104 atoms): 338 to 632 s each on 16 vCPUs (AMD EPYC, Intel Xeon)."]}